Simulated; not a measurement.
{"series": "Loss of OMe from Ti(OMe)ₙ(NMe2)₄₋ₙ as a radical, in the gas", "what_changes": "the number of OMe ligands, n", "about": "These values are gathered from the members' own records, and the series may have further members that aren't given here. A pair of members is compared in the methods that have both. The methods disagree on it if two put it in opposite orders, each by more than any stated margin, and it's otherwise too close to tell if one is within that margin. Signs are counted likewise. A percentage is null where the mean size is within the margin. Agreement between methods doesn't show that they're right.", "quantities": [{"quantity": "the reaction's enthalpy at 298 K, in kJ/mol", "methods_and_checks": ["Single points, in Gaussian bases, on PBE0-D3(BJ) structures, with shared vibrational and spin–orbit terms. CCSD(T) is in a triple-zeta basis, with MP2's correction to quadruple zeta. A member may never have been made. The check that follows covers only the members that are marked as within it. On 30 measured transition metals' bond enthalpies (nearly all to F, Cl or methyl, and none of them to Zr or Hf), ωB97M-V is off by a mean of 18 kJ/mol (4.8%), and passes the marks that were set beforehand."], "members": [{"member": "Ti(NMe2)3(OMe)", "note": "ωB97M-V's reaction energy is 36 kJ/mol below CCSD(T)'s 469 (both electronic), so the main value is unsure.", "ωB97M-V": 418.2, "PBE0-D3(BJ)": 414.5, "r²SCAN-D4": 430.8, "ωB97M(2)": 444.8, "CCSD(T)": 454.1}, {"member": "Ti(NMe2)(OMe)3", "note": "ωB97M-V's reaction energy is 29 kJ/mol below CCSD(T)'s 422 (both electronic), so the main value is unsure.", "ωB97M-V": 379.1, "PBE0-D3(BJ)": 378.3, "r²SCAN-D4": 397.2, "ωB97M(2)": 400.4, "CCSD(T)": 408.2}, {"member": "Ti(OMe)4", "note": "ωB97M-V's reaction energy is 26 kJ/mol below CCSD(T)'s 411 (both electronic), so the main value is unsure.", "ωB97M-V": 370.1, "PBE0-D3(BJ)": 369.9, "r²SCAN-D4": 392.0, "ωB97M(2)": 390.0, "CCSD(T)": 396.4}], "agreement": {"margin": 4.0, "all methods": {"on_each_member's_sign": {"agree": 3, "disagree": 0}, "on_each_pair's_order": {"agree": 3, "disagree": 0}}, "PBE0-D3(BJ) against ωB97M-V": {"on_each_member's_sign": {"agree": 3, "disagree": 0}, "on_each_pair's_order": {"agree": 3, "disagree": 0}, "mean_difference": -1.57, "mean_absolute_difference_as_percent_of_the_mean_size": 0.4, "mean_absolute_difference_in_changes_between_members_as_percent_of_their_mean_size": 7.3}, "r²SCAN-D4 against ωB97M-V": {"on_each_member's_sign": {"agree": 3, "disagree": 0}, "on_each_pair's_order": {"agree": 3, "disagree": 0}, "mean_difference": 17.5, "mean_absolute_difference_as_percent_of_the_mean_size": 4.5, "mean_absolute_difference_in_changes_between_members_as_percent_of_their_mean_size": 19.3}, "ωB97M(2) against ωB97M-V": {"on_each_member's_sign": {"agree": 3, "disagree": 0}, "on_each_pair's_order": {"agree": 3, "disagree": 0}, "mean_difference": 22.6, "mean_absolute_difference_as_percent_of_the_mean_size": 5.8, "mean_absolute_difference_in_changes_between_members_as_percent_of_their_mean_size": 13.9}, "CCSD(T) against ωB97M-V": {"on_each_member's_sign": {"agree": 3, "disagree": 0}, "on_each_pair's_order": {"agree": 3, "disagree": 0}, "mean_difference": 30.4, "mean_absolute_difference_as_percent_of_the_mean_size": 7.8, "mean_absolute_difference_in_changes_between_members_as_percent_of_their_mean_size": 20.0}}}, {"quantity": "the length of the bond that breaks, in Å", "methods_and_checks": ["Relaxed in PBE0-D3(BJ), in the DFT code. On 33 measured gas-phase bond lengths, PBE0-D3(BJ) is off by a mean of 0.009 Å (0.5%), and passes the marks that were set beforehand."], "members": [{"member": "Ti(NMe2)3(OMe)", "PBE0-D3(BJ)": 1.806}, {"member": "Ti(NMe2)(OMe)3", "PBE0-D3(BJ)": 1.799}, {"member": "Ti(OMe)4", "PBE0-D3(BJ)": 1.792}]}]}